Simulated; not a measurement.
{"formula": "K3PrPm2O6", "space_group": "C2/m", "property": "band gap", "method": {"name": "HSE06, without phonons or spin–orbit coupling", "program": "our DFT code", "known_error": "In our tests on crystals other than halides to which it gave 4 to 6 eV, HSE06 missed 14 measured band gaps by 0.4 eV on average, nearly always too narrow, and 28 edges of absorption by as much, either way."}, "notes": ["Real 4f levels can lie within the gap, and absorb light below it.", "Coordinates of k are in the reciprocal axes of the conventional cell.", "The remaining notes are on the crystal's structure and ground state.", "Pr and Pm are calculated as trivalent, with their 4f electrons held in the core, so those moments and levels are left out. Their PAW files are pslibrary's, regenerated with an added f projector that was set by agreement with VASP.", "Pr's filled 4f level can really lie above the anions' bands, and narrow the gap greatly. Pr₂O₃'s measured optical gap is 3.9 eV (quoted by Boust et al., arXiv:2110.00400), while in our test HSE06 gave 5.3 with Pr's 4f shell frozen."], "structure": {"cell": {"a": 6.26, "b": 10.843, "c": 6.579, "beta": 108.49}, "sites": [["K", "2a", 0, 0, 0], ["K", "4g", 0, 0.3324, 0], ["Pr", "2d", 0, 0.5, 0.5], ["Pm", "4h", 0, 0.1666, 0.5], ["O", "4i", 0.2262, 0, 0.693], ["O", "8j", 0.2333, 0.331, 0.6927]], "relaxed_in": "r²SCAN", "starting_structure": "a calculated one from the Alexandria database"}, "values": {"band_gap_eV": 5.16, "gap_type": "indirect", "valence_top_at": "Γ", "conduction_bottom_at": "zone-boundary point k = (0, 1, 0)", "least_direct_gap_eV": 5.24, "least_direct_gap_at": "zone-boundary point k = (0.5, 0.5, −0.5)"}, "ground_state": {"method": "r²SCAN", "program": "our DFT code", "energy_above_hull_meV_per_atom": 1, "band_gap_eV": 4.14, "magnetic_order_without_4f_moments": "none"}, "run_times": {"this_property": ["Our DFT code, HSE06 single point with band energies (12 atoms, 3×3×3 k-mesh, bands at 6 k-points): 1.9 min on 16 vCPUs (Intel Xeon)."]}}